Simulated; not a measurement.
{"formula": "Ca2PtAg", "space_group": "P2_1/m", "property": "electric field gradients and quadrupole couplings", "method": {"name": "r²SCAN", "program": "dft", "known_error": "These runs use's own PAW data, which differ from the ground state's."}, "notes": ["The gradients are for atoms at rest. Vzz is the tensor's principal value of largest size. A coupling is the size of eQVzz/h, for the isotope's tabulated quadrupole moment Q (Stone, IAEA, INDC(NDS)-0833, 2021). A site's number counts its element's sites in the structure's order.", "Spin–orbit coupling is left out, which can move the gradients at and beside Pt. In our tests it moved some heavy elements' by next to nothing, and Bi's in Bi₂Se₃ by over half.", "We haven't compared a gradient at Pt with measurement, so the known error doesn't cover it."], "caution": "Some of these results are doubtful; see the notes after them.", "structure": {"cell": {"a": 5.857, "b": 4.465, "c": 7.97, "beta": 110.67}, "sites": [["Ca", "2e", 0.2067, 0.25, 0.4368], ["Ca", "2e", 0.234, 0.25, 0.9216], ["Pt", "2e", 0.6452, 0.25, 0.2895], ["Ag", "2e", 0.6636, 0.25, 0.7849]], "relaxed_in": "r²SCAN", "starting_structure": "a calculated one from the Alexandria database"}, "values": {"sites": {"Ca1": {"Vzz_1e21_V_per_m2": 0.28, "asymmetry": 0.97, "isotope": "43Ca", "quadrupole_coupling_size_MHz": 0.281, "highest_NQR_line_MHz": 0.054}, "Ca2": {"Vzz_1e21_V_per_m2": -0.8, "asymmetry": 0.9, "isotope": "43Ca", "quadrupole_coupling_size_MHz": 0.788, "highest_NQR_line_MHz": 0.154}, "Pt": {"Vzz_1e21_V_per_m2": 10.4, "asymmetry": 0.13, "Vzz_axis": "along c"}, "Ag": {"Vzz_1e21_V_per_m2": -6.34, "asymmetry": 0.99}}}, "ground_state": {"method": "r²SCAN", "program": "dft", "energy_above_hull_meV_per_atom": 0, "magnetic_order": "none"}, "notes_on_the_results": {"notes": ["By Löwdin's projections in the DFT code, Pt's d orbitals hold 9.28 electrons, and dxy + dx²−y² − (dxz + dyz)/2 − dz² is −0.02, with z along the axis of Vzz. These counts move charge from anions to cations, so they compare only between sites with like neighbours, and to about 0.03 electron. A positive imbalance makes Vzz more positive, but uneven p orbitals, which aren't counted, often outweigh it.", "The gradient at Pt is what is left of large parts that cancel.", "At Ca1, Ca2 and Ag, a coarser mesh of k-points may change the gradient by up to a quarter, or by 0.04 × 10²¹ V/m² where it is small.", "Where the asymmetry is near 1, Vzz's sign and axis say little.", "The remaining notes are on the crystal's structure and ground state.", "Learned potentials relaxed some other structures of this formula and put them higher, and DFT didn't calculate them, so one may still be lower."]}, "run_times": {"this_property": ["r²SCAN single point with electric field gradients (8 atoms, 1,944 k-points): 40 s on 16 vCPUs (Intel Xeon).", "r²SCAN single point with electric field gradients on a coarser k-mesh as a check (8 atoms, 972 k-points): 2.2 min on 4 vCPUs (Intel Xeon).", "r²SCAN single point (8 atoms, 480 k-points): 16 s on 16 vCPUs (AMD EPYC).", "Together these used 24 vCPU-minutes."]}}